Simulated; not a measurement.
{"formula": "CdBeO2", "space_group": "I-42d", "property": "band gap under pressure", "method": {"name": "r²SCAN, from cells of slightly less and more volume with the shape and atoms relaxed, at 0 K", "program": "dft", "known_error": "In our tests of r²SCAN on nine mostly stiff crystals without moments, the gap's dE/d ln V was on average 1.0 eV from the measured one and its dE/dP 7 meV per GPa, though a soft crystal's error per GPa can be many times that."}, "notes": ["The remaining notes are on the crystal's structure and ground state.", "The gap of an oxide of Zn, Cd, In or tetravalent Sn in r²SCAN is often half the real one."], "values": {"gap_slope_with_pressure_meV_per_GPa": 21.7, "gap_slope_with_log_volume_eV": -3.16, "least_direct_gap_slope_with_log_volume_eV": -2.58, "hydrostatic_bulk_modulus_GPa": 145}, "structure": {"cell": {"a": 4.648, "c": 7.667}, "sites": [["Cd", "4a", 0, 0, 0], ["Be", "4b", 0, 0, 0.5], ["O", "8d", 0.3496, 0.25, 0.125]], "relaxed_in": "r²SCAN", "starting_structure": "a calculated one from the Alexandria database"}, "ground_state": {"method": "r²SCAN", "program": "dft", "energy_above_hull_meV_per_atom": 108, "band_gap_eV": 1.93, "magnetic_order": "none"}, "notes_on_the_results": {"notes": ["With 2% less and more volume (steps of 0.02 in ln V), and the shape and atoms relaxed, the pressure changes by +3.00 and −2.82 GPa, which is a bulk modulus of 145 GPa. Each 1% of volume changes a by 0.10% and c by 0.80%.", "The r²SCAN gap changes by +65 meV when squeezed and by −62 meV when stretched, so dE/d ln V is −3.16 eV and dE/dP is 21.7 meV per GPa.", "The least direct gap changes by +53 meV when squeezed and by −50 meV when stretched, so its dE/d ln V is −2.58 eV and its dE/dP is 17.7 meV per GPa."]}, "run_times": {"this_property": ["r²SCAN relaxation in a fixed cell, 7 runs (8 atoms, 432 k-points): from 9 s (1 step) to 16 s (3 steps) on 4 vCPUs (AMD EPYC), summing to 85 s.", "r²SCAN single point with band energies, 3 runs (8 atoms, 5×5×5 k-mesh): from 8 s to 9 s (both of those: bands at 51 k-points) on 4 vCPUs (AMD EPYC), summing to 25 s.", "Together these used 7.3 vCPU-minutes."]}}